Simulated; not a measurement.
{"formula": "MgGeP2", "space_group": "I-42d", "property": "point defect", "of": {"defect": "Co on Mg's site"}, "method": {"name": "HSE06 supercell at one k-point, with the atoms held where r²SCAN left them after a search in PBEsol, and corrected for its size", "program": "VASP 6.6.1, with our DFT code for the band gap and the permittivities, and pydefect 0.10.1 for the correction", "known_error": "Twelve levels of V to Ni in five semiconductors, none an oxide or halide, lay 0.2 eV too near the valence band on average and up to 0.75."}, "notes": ["Charges from +3 to −3 were calculated, in a supercell of 48 atoms whose images lie 10.5 Å apart. There, at one mean-value k-point, away from Γ, VASP relaxed 32 defect structures with PBEsol, and then, with r²SCAN, the best at each charge that the defect held. A relaxation stops, often at its first step in the second functional, once it is predicted to gain under 4 meV more in the first or 8 meV in the second, and that gain is counted. One that runs out of steps may have up to 50 meV left. The size correction (after Kumagai and Oba) uses a static permittivity of 10.4 to 11.0 by axis.", "VASP then ran HSE06 on five of the defect's structures and on the perfect cell, with the atoms held. Those are the states that were stable in r²SCAN or might become so, with any other spin that lay lowest in PBEsol but that neither of the two could hold, and the hybrid hasn't tested any other charge. The valence-band top is the perfect cell's highest level, moved by r²SCAN's step from its k-point to the true top, and the gap of 2.1 eV is HSE06's by our DFT code.", "Where Co has a partly filled d or f shell, its levels are less sure, since its structures and spins come from semilocal functionals, and a hybrid too can misplace such a shell.", "Only the nearest neighbours are listed, so longer bonds may be left out.", "The remaining notes are on the crystal's structure and ground state.", "The gap in r²SCAN is typically 20 to 30% too narrow, by our tests."], "structure": {"cell": {"a": 5.765, "c": 10.616}, "sites": [["Mg", "4a", 0, 0, 0], ["Ge", "4b", 0, 0, 0.5], ["P", "8d", 0.2804, 0.25, 0.125]], "relaxed_in": "r²SCAN", "starting_structure": "a calculated one from the Materials Project"}, "values": {"host_band_gap_eV": 2.11, "stable_charges": [0, -1], "transition_levels": [{"charges": "0/-1", "above_valence_band_eV": 1.66, "below_conduction_band_eV": 0.45}]}, "ground_state": {"method": "r²SCAN", "program": "our DFT code", "energy_above_hull_meV_per_atom": 4, "magnetic_order": "none"}, "notes_on_the_results": {"notes": ["As the Fermi level rises through the gap, the defect's charge goes from 0 to −1. (0/−1) lies 1.66 eV above the valence-band top and 0.45 eV below the conduction-band bottom. No positive state was found to be stable in the gap (though the crossing (+1/0) lies only 0.19 eV inside the valence band).", "Counting from the valence-band top, the study from r²SCAN's energies, in the same gap, has (+1/0) at 0.16 eV; (0/−1) at 1.41 eV.", "At a charge of 0, with three unpaired electrons and 92% of the atoms' spin on one Co, it has 4 P at 2.35 Å, where Mg had 4 P at 2.54 Å. At a charge of −1, with two unpaired electrons and 96% of the atoms' spin on one Co, it has 4 P at 2.29 to 2.36 Å, where Mg had 4 P at 2.54 Å."]}, "run_times": {"this_property": ["Our DFT code, r²SCAN single point (8 atoms, 75 k-points): 6 s on 4 vCPUs (AMD EPYC).", "Our DFT code, HSE06 single point with band energies (8 atoms, 75 k-points, bands at 2 k-points): 31 s on 16 vCPUs (AMD EPYC).", "Our DFT code, r²SCAN single point with band energies (8 atoms, 5×5×5 k-mesh, bands at 4 k-points): 6 s on 4 vCPUs (AMD EPYC).", "Our DFT code, r²SCAN DFPT Γ-point phonons, permittivity and Born charges with their ground state (8 atoms, 5×5×5 k-mesh, further k-points of its own for the field's response): 55 s on 4 vCPUs (AMD EPYC 9R45).", "pydefect, finite-size charge corrections, 43 runs: 2 to 3 s each on 4 vCPUs, summing to 93 s.", "Its runs, timed or not, include those on the perfect crystal, and the semilocal search for the defect's structures."]}}